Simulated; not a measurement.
{"series": "C on the Si site of 4H-SiC in a stack of nitrided SiO₂ on 4H-SiC(11-20), by its depth at interface 1, 4H-SiC(11-20) under nitrided SiO₂", "what_changes": "its depth, and with it the local bonds and strain, and the potential of any built-in field, which in a glass is an accident of this small cell", "about": "These values are gathered from the members' own records, and the series may have further members that aren't given here. A pair of members is compared in the methods that have both. The methods disagree on it if two put it in opposite orders, each by more than any stated margin, and it's otherwise too close to tell if one is within that margin. Signs are counted likewise. A percentage is null where the mean size is within the margin. Agreement between methods doesn't show that they're right.", "quantities": [{"quantity": "the formation energy of charge 0, in eV, with atoms exchanged with their elements", "methods_and_checks": ["Plane-wave PAW DFT, with waves that fade out about a cutoff of 510 eV and end at 561, the one k-point (¼, ¼, ¼) and 0.01 eV of Gaussian smearing. The meta-GGA r²SCAN and the screened hybrid HSE06 each relaxed all the atoms, at a fixed lattice. Each cell is a periodic stack of 200 to 350 atoms or so, and a charge's images are corrected for in a model of layered dielectrics. Each charge has the lowest form that a search found near that site with the charge kept at the defect. Where a level lies outside the stack's gap, one of its charges is only metastable, and may lie several eV over a form that gives its carrier to the bands. A layer's band edges are calculated apart, in the same functional on a k-mesh, and lined up by the potential at its inner atoms. They are the bulk material's, and lack a thin layer's confinement, though a monolayer's are those of the lone sheet. A crystal's have r²SCAN's shift from spin–orbit coupling, which nothing else has, and a glass's lie in the tails of its bands. Against 10 measured levels of dangling bonds at Si and SiC under SiO₂, HSE06 was 0.58 eV off on average (28% of the gap). That failed our check, as it did no better between like cases than predicting no change. On Si its +1/0 levels were on average 0.31 eV too low (28%), and its 0/−1 levels 0.13 eV too high (12%). On SiC those of a C adatom over a second-layer C, which may not be the measured centre, were 2.01 eV too high (62%). On the hollow site, which was tried afterwards, its +1/0 level was 0.43 eV too low (13%), and its 0/−1 level 0.92 eV too high (28%). Against 46 measured levels of main-group defects in bulk crystals, placed in the middle of such stacks' channels, HSE06 gave a value for 43, and was 0.13 eV off on average (7% of the gap). That missed our marks, but beat predicting no change between like cases. Against 24 measured levels of transition metals placed likewise, HSE06 was 0.18 eV off on average (13% of the gap). That passed our check. Against 9 measured levels in insulators, which are less surely assigned, HSE06 gave a value for 7, and was 0.54 eV off on average (8% of the insulator's calculated gap), mostly too low. That missed our marks, but beat predicting no change between like cases. Against 36 measured valence offsets at insulators, HSE06 was 0.73 eV off on average (36% of their size), mostly too low. That missed our marks, but beat predicting no change between like cases. HSE06's isotropic hyperfine couplings were a median of 22% from 9 measured ones. That missed our marks, but beat predicting no change between like cases."], "members": [{"member": "6.8 Å into the 4H-SiC from interface 1, 4H-SiC(11-20) under nitrided SiO₂ (at Si95, which was bonded to four C)", "HSE06": 3.75, "HISS": 4.09, "r²SCAN": 3.81}, {"member": "3.7 Å into the 4H-SiC from interface 1, 4H-SiC(11-20) under nitrided SiO₂ (at Si115, which was bonded to four C)", "HSE06": 4.13, "HISS": 4.5, "r²SCAN": 4.16}, {"member": "2.3 Å into the 4H-SiC from interface 1, 4H-SiC(11-20) under nitrided SiO₂ (at Si141, which was bonded to three C and one N)", "HSE06": 4.36, "HISS": 4.73, "r²SCAN": 4.45}, {"member": "0.9 Å into the 4H-SiC from interface 1, 4H-SiC(11-20) under nitrided SiO₂ (at Si159, which was bonded to two N, one C and one O)", "HSE06": 5.5, "HISS": 5.87, "r²SCAN": 5.7}], "agreement": {"margin": 0.05, "all methods": {"on_each_member's_sign": {"agree": 4, "disagree": 0}, "on_each_pair's_order": {"agree": 6, "disagree": 0}}, "HISS against HSE06": {"on_each_member's_sign": {"agree": 4, "disagree": 0}, "on_each_pair's_order": {"agree": 6, "disagree": 0}, "mean_difference": 0.363, "mean_absolute_difference_as_percent_of_the_mean_size": 8.2, "mean_absolute_difference_in_changes_between_members_as_percent_of_their_mean_size": 1.6}, "r²SCAN against HSE06": {"on_each_member's_sign": {"agree": 4, "disagree": 0}, "on_each_pair's_order": {"agree": 6, "disagree": 0}, "mean_difference": 0.095, "mean_absolute_difference_as_percent_of_the_mean_size": 2.1, "mean_absolute_difference_in_changes_between_members_as_percent_of_their_mean_size": 9.9}}}, {"quantity": "the level +1/0, in eV over the valence edge of 4H-SiC", "methods_and_checks": ["Plane-wave PAW DFT, with waves that fade out about a cutoff of 510 eV and end at 561, the one k-point (¼, ¼, ¼) and 0.01 eV of Gaussian smearing. The meta-GGA r²SCAN and the screened hybrid HSE06 each relaxed all the atoms, at a fixed lattice. Each cell is a periodic stack of 200 to 350 atoms or so, and a charge's images are corrected for in a model of layered dielectrics. Each charge has the lowest form that a search found near that site with the charge kept at the defect. Where a level lies outside the stack's gap, one of its charges is only metastable, and may lie several eV over a form that gives its carrier to the bands. A layer's band edges are calculated apart, in the same functional on a k-mesh, and lined up by the potential at its inner atoms. They are the bulk material's, and lack a thin layer's confinement, though a monolayer's are those of the lone sheet. A crystal's have r²SCAN's shift from spin–orbit coupling, which nothing else has, and a glass's lie in the tails of its bands. Against 10 measured levels of dangling bonds at Si and SiC under SiO₂, HSE06 was 0.58 eV off on average (28% of the gap). That failed our check, as it did no better between like cases than predicting no change. On Si its +1/0 levels were on average 0.31 eV too low (28%), and its 0/−1 levels 0.13 eV too high (12%). On SiC those of a C adatom over a second-layer C, which may not be the measured centre, were 2.01 eV too high (62%). On the hollow site, which was tried afterwards, its +1/0 level was 0.43 eV too low (13%), and its 0/−1 level 0.92 eV too high (28%). Against 46 measured levels of main-group defects in bulk crystals, placed in the middle of such stacks' channels, HSE06 gave a value for 43, and was 0.13 eV off on average (7% of the gap). That missed our marks, but beat predicting no change between like cases. Against 24 measured levels of transition metals placed likewise, HSE06 was 0.18 eV off on average (13% of the gap). That passed our check. Against 9 measured levels in insulators, which are less surely assigned, HSE06 gave a value for 7, and was 0.54 eV off on average (8% of the insulator's calculated gap), mostly too low. That missed our marks, but beat predicting no change between like cases. Against 36 measured valence offsets at insulators, HSE06 was 0.73 eV off on average (36% of their size), mostly too low. That missed our marks, but beat predicting no change between like cases. HSE06's isotropic hyperfine couplings were a median of 22% from 9 measured ones. That missed our marks, but beat predicting no change between like cases."], "members": [{"member": "3.7 Å into the 4H-SiC from interface 1, 4H-SiC(11-20) under nitrided SiO₂ (at Si115, which was bonded to four C)", "HSE06": 0.11, "HISS": 0.47, "TASK": -0.19, "r²SCAN": -0.08}, {"member": "2.3 Å into the 4H-SiC from interface 1, 4H-SiC(11-20) under nitrided SiO₂ (at Si141, which was bonded to three C and one N)", "HSE06": -0.3, "HISS": 0.02, "TASK": -0.5, "r²SCAN": -0.49}, {"member": "0.9 Å into the 4H-SiC from interface 1, 4H-SiC(11-20) under nitrided SiO₂ (at Si159, which was bonded to two N, one C and one O)", "HSE06": 0.01, "HISS": 0.33, "TASK": -0.16, "r²SCAN": -0.21}], "agreement": {"margin": 0.05, "HISS against HSE06": {"on_each_member's_sign": {"agree": 1, "disagree": 0, "too_close_to_tell": 2}, "on_each_pair's_order": {"agree": 3, "disagree": 0}, "mean_difference": 0.333, "mean_absolute_difference_as_percent_of_the_mean_size": 238.1, "mean_absolute_difference_in_changes_between_members_as_percent_of_their_mean_size": 9.8}, "TASK against HSE06": {"on_each_member's_sign": {"agree": 1, "disagree": 1, "too_close_to_tell": 1}, "on_each_pair's_order": {"agree": 2, "disagree": 0, "too_close_to_tell": 1}, "mean_difference": -0.223, "mean_absolute_difference_as_percent_of_the_mean_size": 159.5, "mean_absolute_difference_in_changes_between_members_as_percent_of_their_mean_size": 31.7}, "r²SCAN against HSE06": {"on_each_member's_sign": {"agree": 1, "disagree": 1, "too_close_to_tell": 1}, "on_each_pair's_order": {"agree": 3, "disagree": 0}, "mean_difference": -0.2, "mean_absolute_difference_as_percent_of_the_mean_size": 142.9, "mean_absolute_difference_in_changes_between_members_as_percent_of_their_mean_size": 7.3}}}, {"quantity": "the level 0/−1, in eV over the valence edge of 4H-SiC", "methods_and_checks": ["Plane-wave PAW DFT, with waves that fade out about a cutoff of 510 eV and end at 561, the one k-point (¼, ¼, ¼) and 0.01 eV of Gaussian smearing. The meta-GGA r²SCAN and the screened hybrid HSE06 each relaxed all the atoms, at a fixed lattice. Each cell is a periodic stack of 200 to 350 atoms or so, and a charge's images are corrected for in a model of layered dielectrics. Each charge has the lowest form that a search found near that site with the charge kept at the defect. Where a level lies outside the stack's gap, one of its charges is only metastable, and may lie several eV over a form that gives its carrier to the bands. A layer's band edges are calculated apart, in the same functional on a k-mesh, and lined up by the potential at its inner atoms. They are the bulk material's, and lack a thin layer's confinement, though a monolayer's are those of the lone sheet. A crystal's have r²SCAN's shift from spin–orbit coupling, which nothing else has, and a glass's lie in the tails of its bands. Against 10 measured levels of dangling bonds at Si and SiC under SiO₂, HSE06 was 0.58 eV off on average (28% of the gap). That failed our check, as it did no better between like cases than predicting no change. On Si its +1/0 levels were on average 0.31 eV too low (28%), and its 0/−1 levels 0.13 eV too high (12%). On SiC those of a C adatom over a second-layer C, which may not be the measured centre, were 2.01 eV too high (62%). On the hollow site, which was tried afterwards, its +1/0 level was 0.43 eV too low (13%), and its 0/−1 level 0.92 eV too high (28%). Against 46 measured levels of main-group defects in bulk crystals, placed in the middle of such stacks' channels, HSE06 gave a value for 43, and was 0.13 eV off on average (7% of the gap). That missed our marks, but beat predicting no change between like cases. Against 24 measured levels of transition metals placed likewise, HSE06 was 0.18 eV off on average (13% of the gap). That passed our check. Against 9 measured levels in insulators, which are less surely assigned, HSE06 gave a value for 7, and was 0.54 eV off on average (8% of the insulator's calculated gap), mostly too low. That missed our marks, but beat predicting no change between like cases. Against 36 measured valence offsets at insulators, HSE06 was 0.73 eV off on average (36% of their size), mostly too low. That missed our marks, but beat predicting no change between like cases. HSE06's isotropic hyperfine couplings were a median of 22% from 9 measured ones. That missed our marks, but beat predicting no change between like cases."], "members": [{"member": "3.7 Å into the 4H-SiC from interface 1, 4H-SiC(11-20) under nitrided SiO₂ (at Si115, which was bonded to four C)", "HSE06": 3.18, "HISS": 3.45, "TASK": 2.9, "r²SCAN": 2.61}, {"member": "2.3 Å into the 4H-SiC from interface 1, 4H-SiC(11-20) under nitrided SiO₂ (at Si141, which was bonded to three C and one N)", "note": "In HSE06 these two charges are never the lowest together.", "HSE06": 3.45, "HISS": 3.8, "TASK": 2.85, "r²SCAN": 2.8}, {"member": "0.9 Å into the 4H-SiC from interface 1, 4H-SiC(11-20) under nitrided SiO₂ (at Si159, which was bonded to two N, one C and one O)", "HSE06": 3.42, "HISS": 3.66, "TASK": 2.97, "r²SCAN": 2.84}], "agreement": {"margin": 0.05, "HISS against HSE06": {"on_each_member's_sign": {"agree": 3, "disagree": 0}, "on_each_pair's_order": {"agree": 2, "disagree": 0, "too_close_to_tell": 1}, "mean_difference": 0.287, "mean_absolute_difference_as_percent_of_the_mean_size": 8.6, "mean_absolute_difference_in_changes_between_members_as_percent_of_their_mean_size": 40.7}, "TASK against HSE06": {"on_each_member's_sign": {"agree": 3, "disagree": 0}, "on_each_pair's_order": {"agree": 1, "disagree": 0, "too_close_to_tell": 2}, "mean_difference": -0.443, "mean_absolute_difference_as_percent_of_the_mean_size": 13.2, "mean_absolute_difference_in_changes_between_members_as_percent_of_their_mean_size": 118.5}, "r²SCAN against HSE06": {"on_each_member's_sign": {"agree": 3, "disagree": 0}, "on_each_pair's_order": {"agree": 2, "disagree": 0, "too_close_to_tell": 1}, "mean_difference": -0.6, "mean_absolute_difference_as_percent_of_the_mean_size": 17.9, "mean_absolute_difference_in_changes_between_members_as_percent_of_their_mean_size": 29.6}}}, {"quantity": "the level −1/−2, in eV over the valence edge of 4H-SiC", "methods_and_checks": ["Plane-wave PAW DFT, with waves that fade out about a cutoff of 510 eV and end at 561, the one k-point (¼, ¼, ¼) and 0.01 eV of Gaussian smearing. The meta-GGA r²SCAN and the screened hybrid HSE06 each relaxed all the atoms, at a fixed lattice. Each cell is a periodic stack of 200 to 350 atoms or so, and a charge's images are corrected for in a model of layered dielectrics. Each charge has the lowest form that a search found near that site with the charge kept at the defect. Where a level lies outside the stack's gap, one of its charges is only metastable, and may lie several eV over a form that gives its carrier to the bands. A layer's band edges are calculated apart, in the same functional on a k-mesh, and lined up by the potential at its inner atoms. They are the bulk material's, and lack a thin layer's confinement, though a monolayer's are those of the lone sheet. A crystal's have r²SCAN's shift from spin–orbit coupling, which nothing else has, and a glass's lie in the tails of its bands. Against 10 measured levels of dangling bonds at Si and SiC under SiO₂, HSE06 was 0.58 eV off on average (28% of the gap). That failed our check, as it did no better between like cases than predicting no change. On Si its +1/0 levels were on average 0.31 eV too low (28%), and its 0/−1 levels 0.13 eV too high (12%). On SiC those of a C adatom over a second-layer C, which may not be the measured centre, were 2.01 eV too high (62%). On the hollow site, which was tried afterwards, its +1/0 level was 0.43 eV too low (13%), and its 0/−1 level 0.92 eV too high (28%). Against 46 measured levels of main-group defects in bulk crystals, placed in the middle of such stacks' channels, HSE06 gave a value for 43, and was 0.13 eV off on average (7% of the gap). That missed our marks, but beat predicting no change between like cases. Against 24 measured levels of transition metals placed likewise, HSE06 was 0.18 eV off on average (13% of the gap). That passed our check. Against 9 measured levels in insulators, which are less surely assigned, HSE06 gave a value for 7, and was 0.54 eV off on average (8% of the insulator's calculated gap), mostly too low. That missed our marks, but beat predicting no change between like cases. Against 36 measured valence offsets at insulators, HSE06 was 0.73 eV off on average (36% of their size), mostly too low. That missed our marks, but beat predicting no change between like cases. HSE06's isotropic hyperfine couplings were a median of 22% from 9 measured ones. That missed our marks, but beat predicting no change between like cases."], "members": [{"member": "3.7 Å into the 4H-SiC from interface 1, 4H-SiC(11-20) under nitrided SiO₂ (at Si115, which was bonded to four C)", "HSE06": 3.4, "HISS": 3.89, "TASK": 3.15, "r²SCAN": 3.03}, {"member": "2.3 Å into the 4H-SiC from interface 1, 4H-SiC(11-20) under nitrided SiO₂ (at Si141, which was bonded to three C and one N)", "note": "In HSE06 these two charges are never the lowest together.", "HSE06": 3.36, "HISS": 3.86, "TASK": 3.07, "r²SCAN": 3.0}, {"member": "0.9 Å into the 4H-SiC from interface 1, 4H-SiC(11-20) under nitrided SiO₂ (at Si159, which was bonded to two N, one C and one O)", "HSE06": 3.84, "HISS": 4.51, "TASK": 3.23, "r²SCAN": 3.37}], "agreement": {"margin": 0.05, "HISS against HSE06": {"on_each_member's_sign": {"agree": 3, "disagree": 0}, "on_each_pair's_order": {"agree": 2, "disagree": 0, "too_close_to_tell": 1}, "mean_difference": 0.553, "mean_absolute_difference_as_percent_of_the_mean_size": 15.7, "mean_absolute_difference_in_changes_between_members_as_percent_of_their_mean_size": 37.5}, "TASK against HSE06": {"on_each_member's_sign": {"agree": 3, "disagree": 0}, "on_each_pair's_order": {"agree": 2, "disagree": 0, "too_close_to_tell": 1}, "mean_difference": -0.383, "mean_absolute_difference_as_percent_of_the_mean_size": 10.8, "mean_absolute_difference_in_changes_between_members_as_percent_of_their_mean_size": 75.0}, "r²SCAN against HSE06": {"on_each_member's_sign": {"agree": 3, "disagree": 0}, "on_each_pair's_order": {"agree": 2, "disagree": 0, "too_close_to_tell": 1}, "mean_difference": -0.4, "mean_absolute_difference_as_percent_of_the_mean_size": 11.3, "mean_absolute_difference_in_changes_between_members_as_percent_of_their_mean_size": 22.9}}}, {"quantity": "the formation energy of charge +1, in eV, with atoms exchanged with their elements and the Fermi level at the valence edge of 4H-SiC", "methods_and_checks": ["Plane-wave PAW DFT, with waves that fade out about a cutoff of 510 eV and end at 561, the one k-point (¼, ¼, ¼) and 0.01 eV of Gaussian smearing. The meta-GGA r²SCAN and the screened hybrid HSE06 each relaxed all the atoms, at a fixed lattice. Each cell is a periodic stack of 200 to 350 atoms or so, and a charge's images are corrected for in a model of layered dielectrics. Each charge has the lowest form that a search found near that site with the charge kept at the defect. Where a level lies outside the stack's gap, one of its charges is only metastable, and may lie several eV over a form that gives its carrier to the bands. A layer's band edges are calculated apart, in the same functional on a k-mesh, and lined up by the potential at its inner atoms. They are the bulk material's, and lack a thin layer's confinement, though a monolayer's are those of the lone sheet. A crystal's have r²SCAN's shift from spin–orbit coupling, which nothing else has, and a glass's lie in the tails of its bands. Against 10 measured levels of dangling bonds at Si and SiC under SiO₂, HSE06 was 0.58 eV off on average (28% of the gap). That failed our check, as it did no better between like cases than predicting no change. On Si its +1/0 levels were on average 0.31 eV too low (28%), and its 0/−1 levels 0.13 eV too high (12%). On SiC those of a C adatom over a second-layer C, which may not be the measured centre, were 2.01 eV too high (62%). On the hollow site, which was tried afterwards, its +1/0 level was 0.43 eV too low (13%), and its 0/−1 level 0.92 eV too high (28%). Against 46 measured levels of main-group defects in bulk crystals, placed in the middle of such stacks' channels, HSE06 gave a value for 43, and was 0.13 eV off on average (7% of the gap). That missed our marks, but beat predicting no change between like cases. Against 24 measured levels of transition metals placed likewise, HSE06 was 0.18 eV off on average (13% of the gap). That passed our check. Against 9 measured levels in insulators, which are less surely assigned, HSE06 gave a value for 7, and was 0.54 eV off on average (8% of the insulator's calculated gap), mostly too low. That missed our marks, but beat predicting no change between like cases. Against 36 measured valence offsets at insulators, HSE06 was 0.73 eV off on average (36% of their size), mostly too low. That missed our marks, but beat predicting no change between like cases. HSE06's isotropic hyperfine couplings were a median of 22% from 9 measured ones. That missed our marks, but beat predicting no change between like cases."], "members": [{"member": "3.7 Å into the 4H-SiC from interface 1, 4H-SiC(11-20) under nitrided SiO₂ (at Si115, which was bonded to four C)", "HSE06": 4.02, "HISS": 4.03, "r²SCAN": 4.24}, {"member": "2.3 Å into the 4H-SiC from interface 1, 4H-SiC(11-20) under nitrided SiO₂ (at Si141, which was bonded to three C and one N)", "HSE06": 4.65, "HISS": 4.72, "r²SCAN": 4.93}, {"member": "0.9 Å into the 4H-SiC from interface 1, 4H-SiC(11-20) under nitrided SiO₂ (at Si159, which was bonded to two N, one C and one O)", "HSE06": 5.49, "HISS": 5.54, "r²SCAN": 5.91}], "agreement": {"margin": 0.05, "all methods": {"on_each_member's_sign": {"agree": 3, "disagree": 0}, "on_each_pair's_order": {"agree": 3, "disagree": 0}}, "HISS against HSE06": {"on_each_member's_sign": {"agree": 3, "disagree": 0}, "on_each_pair's_order": {"agree": 3, "disagree": 0}, "mean_difference": 0.0433, "mean_absolute_difference_as_percent_of_the_mean_size": 0.9, "mean_absolute_difference_in_changes_between_members_as_percent_of_their_mean_size": 4.1}, "r²SCAN against HSE06": {"on_each_member's_sign": {"agree": 3, "disagree": 0}, "on_each_pair's_order": {"agree": 3, "disagree": 0}, "mean_difference": 0.307, "mean_absolute_difference_as_percent_of_the_mean_size": 6.5, "mean_absolute_difference_in_changes_between_members_as_percent_of_their_mean_size": 13.6}}}, {"quantity": "the formation energy of charge −1, in eV, with atoms exchanged with their elements and the Fermi level at the valence edge of 4H-SiC", "methods_and_checks": ["Plane-wave PAW DFT, with waves that fade out about a cutoff of 510 eV and end at 561, the one k-point (¼, ¼, ¼) and 0.01 eV of Gaussian smearing. The meta-GGA r²SCAN and the screened hybrid HSE06 each relaxed all the atoms, at a fixed lattice. Each cell is a periodic stack of 200 to 350 atoms or so, and a charge's images are corrected for in a model of layered dielectrics. Each charge has the lowest form that a search found near that site with the charge kept at the defect. Where a level lies outside the stack's gap, one of its charges is only metastable, and may lie several eV over a form that gives its carrier to the bands. A layer's band edges are calculated apart, in the same functional on a k-mesh, and lined up by the potential at its inner atoms. They are the bulk material's, and lack a thin layer's confinement, though a monolayer's are those of the lone sheet. A crystal's have r²SCAN's shift from spin–orbit coupling, which nothing else has, and a glass's lie in the tails of its bands. Against 10 measured levels of dangling bonds at Si and SiC under SiO₂, HSE06 was 0.58 eV off on average (28% of the gap). That failed our check, as it did no better between like cases than predicting no change. On Si its +1/0 levels were on average 0.31 eV too low (28%), and its 0/−1 levels 0.13 eV too high (12%). On SiC those of a C adatom over a second-layer C, which may not be the measured centre, were 2.01 eV too high (62%). On the hollow site, which was tried afterwards, its +1/0 level was 0.43 eV too low (13%), and its 0/−1 level 0.92 eV too high (28%). Against 46 measured levels of main-group defects in bulk crystals, placed in the middle of such stacks' channels, HSE06 gave a value for 43, and was 0.13 eV off on average (7% of the gap). That missed our marks, but beat predicting no change between like cases. Against 24 measured levels of transition metals placed likewise, HSE06 was 0.18 eV off on average (13% of the gap). That passed our check. Against 9 measured levels in insulators, which are less surely assigned, HSE06 gave a value for 7, and was 0.54 eV off on average (8% of the insulator's calculated gap), mostly too low. That missed our marks, but beat predicting no change between like cases. Against 36 measured valence offsets at insulators, HSE06 was 0.73 eV off on average (36% of their size), mostly too low. That missed our marks, but beat predicting no change between like cases. HSE06's isotropic hyperfine couplings were a median of 22% from 9 measured ones. That missed our marks, but beat predicting no change between like cases."], "members": [{"member": "3.7 Å into the 4H-SiC from interface 1, 4H-SiC(11-20) under nitrided SiO₂ (at Si115, which was bonded to four C)", "HSE06": 7.31, "HISS": 7.94, "r²SCAN": 6.77}, {"member": "2.3 Å into the 4H-SiC from interface 1, 4H-SiC(11-20) under nitrided SiO₂ (at Si141, which was bonded to three C and one N)", "HSE06": 7.8, "HISS": 8.53, "r²SCAN": 7.25}, {"member": "0.9 Å into the 4H-SiC from interface 1, 4H-SiC(11-20) under nitrided SiO₂ (at Si159, which was bonded to two N, one C and one O)", "HSE06": 8.92, "HISS": 9.53, "r²SCAN": 8.54}], "agreement": {"margin": 0.05, "all methods": {"on_each_member's_sign": {"agree": 3, "disagree": 0}, "on_each_pair's_order": {"agree": 3, "disagree": 0}}, "HISS against HSE06": {"on_each_member's_sign": {"agree": 3, "disagree": 0}, "on_each_pair's_order": {"agree": 3, "disagree": 0}, "mean_difference": 0.657, "mean_absolute_difference_as_percent_of_the_mean_size": 8.2, "mean_absolute_difference_in_changes_between_members_as_percent_of_their_mean_size": 7.5}, "r²SCAN against HSE06": {"on_each_member's_sign": {"agree": 3, "disagree": 0}, "on_each_pair's_order": {"agree": 3, "disagree": 0}, "mean_difference": -0.49, "mean_absolute_difference_as_percent_of_the_mean_size": 6.1, "mean_absolute_difference_in_changes_between_members_as_percent_of_their_mean_size": 10.6}}}, {"quantity": "the formation energy of charge −2, in eV, with atoms exchanged with their elements and the Fermi level at the valence edge of 4H-SiC", "methods_and_checks": ["Plane-wave PAW DFT, with waves that fade out about a cutoff of 510 eV and end at 561, the one k-point (¼, ¼, ¼) and 0.01 eV of Gaussian smearing. The meta-GGA r²SCAN and the screened hybrid HSE06 each relaxed all the atoms, at a fixed lattice. Each cell is a periodic stack of 200 to 350 atoms or so, and a charge's images are corrected for in a model of layered dielectrics. Each charge has the lowest form that a search found near that site with the charge kept at the defect. Where a level lies outside the stack's gap, one of its charges is only metastable, and may lie several eV over a form that gives its carrier to the bands. A layer's band edges are calculated apart, in the same functional on a k-mesh, and lined up by the potential at its inner atoms. They are the bulk material's, and lack a thin layer's confinement, though a monolayer's are those of the lone sheet. A crystal's have r²SCAN's shift from spin–orbit coupling, which nothing else has, and a glass's lie in the tails of its bands. Against 10 measured levels of dangling bonds at Si and SiC under SiO₂, HSE06 was 0.58 eV off on average (28% of the gap). That failed our check, as it did no better between like cases than predicting no change. On Si its +1/0 levels were on average 0.31 eV too low (28%), and its 0/−1 levels 0.13 eV too high (12%). On SiC those of a C adatom over a second-layer C, which may not be the measured centre, were 2.01 eV too high (62%). On the hollow site, which was tried afterwards, its +1/0 level was 0.43 eV too low (13%), and its 0/−1 level 0.92 eV too high (28%). Against 46 measured levels of main-group defects in bulk crystals, placed in the middle of such stacks' channels, HSE06 gave a value for 43, and was 0.13 eV off on average (7% of the gap). That missed our marks, but beat predicting no change between like cases. Against 24 measured levels of transition metals placed likewise, HSE06 was 0.18 eV off on average (13% of the gap). That passed our check. Against 9 measured levels in insulators, which are less surely assigned, HSE06 gave a value for 7, and was 0.54 eV off on average (8% of the insulator's calculated gap), mostly too low. That missed our marks, but beat predicting no change between like cases. Against 36 measured valence offsets at insulators, HSE06 was 0.73 eV off on average (36% of their size), mostly too low. That missed our marks, but beat predicting no change between like cases. HSE06's isotropic hyperfine couplings were a median of 22% from 9 measured ones. That missed our marks, but beat predicting no change between like cases."], "members": [{"member": "3.7 Å into the 4H-SiC from interface 1, 4H-SiC(11-20) under nitrided SiO₂ (at Si115, which was bonded to four C)", "HSE06": 10.7, "HISS": 11.83, "r²SCAN": 9.8}, {"member": "2.3 Å into the 4H-SiC from interface 1, 4H-SiC(11-20) under nitrided SiO₂ (at Si141, which was bonded to three C and one N)", "HSE06": 11.16, "HISS": 12.38, "r²SCAN": 10.25}, {"member": "0.9 Å into the 4H-SiC from interface 1, 4H-SiC(11-20) under nitrided SiO₂ (at Si159, which was bonded to two N, one C and one O)", "HSE06": 12.76, "HISS": 14.05, "r²SCAN": 11.91}], "agreement": {"margin": 0.05, "all methods": {"on_each_member's_sign": {"agree": 3, "disagree": 0}, "on_each_pair's_order": {"agree": 3, "disagree": 0}}, "HISS against HSE06": {"on_each_member's_sign": {"agree": 3, "disagree": 0}, "on_each_pair's_order": {"agree": 3, "disagree": 0}, "mean_difference": 1.21, "mean_absolute_difference_as_percent_of_the_mean_size": 10.5, "mean_absolute_difference_in_changes_between_members_as_percent_of_their_mean_size": 7.8}, "r²SCAN against HSE06": {"on_each_member's_sign": {"agree": 3, "disagree": 0}, "on_each_pair's_order": {"agree": 3, "disagree": 0}, "mean_difference": -0.887, "mean_absolute_difference_as_percent_of_the_mean_size": 7.7, "mean_absolute_difference_in_changes_between_members_as_percent_of_their_mean_size": 2.9}}}]}